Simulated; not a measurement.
{"formula": "CuAu14Sb", "space_group": "Amm2", "property": "Mössbauer parameters", "of": {"nucleus": "197Au"}, "method": {"name": "r²SCAN", "program": "dft", "known_error": "Those of linear gold(I) were 11 to 38% too small, and those of square-planar gold(III) up to 1.9 mm/s off, most of all where the measured one is near zero."}, "notes": ["Spin–orbit coupling is left out, which can move the gradients at and beside Au and Sb. In our tests it moved some heavy elements' by next to nothing, and Bi's in Bi₂Se₃ by over half."], "caution": "Some of these results are doubtful; see the notes after them.", "structure": {"cell": {"a": 9.577, "b": 5.827, "c": 10.111}, "sites": [["Cu", "2a", 0, 0, 0], ["Au", "2b", 0.5, 0, 0.162], ["Au", "2b", 0.5, 0, 0.6644], ["Au", "4c", 0.2421, 0, 0.834], ["Au", "4c", 0.2571, 0, 0.3299], ["Au", "4d", 0, 0.2464, 0.2507], ["Au", "4e", 0.5, 0.2472, 0.914], ["Au", "8f", 0.2475, 0.2456, 0.0809], ["Sb", "2a", 0, 0, 0.5009]], "relaxed_in": "r²SCAN", "starting_structure": "a calculated one from the Alexandria database"}, "values": {"sites": {"Au1": {"isomer_shift_mm_per_s": null, "quadrupole_splitting_mm_per_s": null}, "Au2": {"isomer_shift_mm_per_s": null, "quadrupole_splitting_mm_per_s": 0.42}, "Au3": {"isomer_shift_mm_per_s": null, "quadrupole_splitting_mm_per_s": 0.28}, "Au4": {"isomer_shift_mm_per_s": null, "quadrupole_splitting_mm_per_s": 0.56, "Vzz_1e21_V_per_m2": 5.07, "asymmetry": 0.54, "Vzz_axis": "along its bonds to Au and Sb"}, "Au5": {"isomer_shift_mm_per_s": null, "quadrupole_splitting_mm_per_s": 0.94, "Vzz_1e21_V_per_m2": 8.82, "asymmetry": 0.12, "Vzz_axis": "towards a neighbouring Sb"}, "Au6": {"isomer_shift_mm_per_s": null, "quadrupole_splitting_mm_per_s": 0.19}, "Au7": {"isomer_shift_mm_per_s": null, "quadrupole_splitting_mm_per_s": 0.53, "Vzz_1e21_V_per_m2": 4.75, "asymmetry": 0.52, "Vzz_axis": "at 78° to its shortest bond (to Au)"}}}, "ground_state": {"method": "r²SCAN", "program": "dft", "energy_above_hull_meV_per_atom": 51, "magnetic_order": "none"}, "notes_on_the_results": {"notes": ["The parameters are for atoms at rest. Velocities are for the γ ray of 77.3 keV. The splitting has the sign of eQVzz, for the ground level's tabulated quadrupole moment Q of +547 mb (Stone, IAEA, INDC(NDS)-0833, 2021). A site's number counts its element's sites in the structure's order.", "At Au1 the isomer shift comes out as −0.74 mm/s.", "At Au1 the calculation gives a quadrupole splitting of −0.08 mm/s, from Vzz = −0.77 along c and η = 0.14 (a coarser mesh of k-points changes it by 0.11 mm/s), with Vzz in 10²¹ V/m². The mesh changes the quadrupole splitting by more than its size, so it isn't given as a value.", "At Au2 the isomer shift comes out as −0.83 mm/s.", "At Au2, a coarser mesh of k-points changes the quadrupole splitting by 0.11 mm/s.", "So its gradient, in 10²¹ V/m², isn't given as a value: Vzz = +3.98 along a and η = 0.12.", "At Au3 the isomer shift comes out as −0.75 mm/s.", "At Au3, a coarser mesh of k-points changes the quadrupole splitting by 0.10 mm/s.", "So its gradient, in 10²¹ V/m², isn't given as a value: Vzz = +2.67 towards a neighbouring Cu and η = 0.21.", "At Au4 the isomer shift comes out as −0.84 mm/s.", "At Au4, a coarser mesh of k-points changes the quadrupole splitting by 0.07 mm/s.", "At Au5 the isomer shift comes out as −0.06 mm/s.", "At Au5, a coarser mesh of k-points changes the quadrupole splitting by 0.05 mm/s.", "At Au6 the isomer shift comes out as −0.93 mm/s.", "At Au6, a coarser mesh of k-points changes the quadrupole splitting by 0.10 mm/s.", "So its gradient, in 10²¹ V/m², isn't given as a value: Vzz = +1.61 along a and η = 0.95.", "At Au7 the isomer shift comes out as −0.46 mm/s.", "At Au7, a coarser mesh of k-points changes the quadrupole splitting by 0.10 mm/s.", "By Löwdin's projections in the DFT code, Au4's d orbitals hold 9.77 electrons, and dxy + dx²−y² − (dxz + dyz)/2 − dz² is +0.02, with z along the axis of Vzz; Au5's d orbitals hold 9.74 electrons, and dxy + dx²−y² − (dxz + dyz)/2 − dz² is +0.04, with z along the axis of Vzz; Au7's d orbitals hold 9.76 electrons, and dxy + dx²−y² − (dxz + dyz)/2 − dz² is +0.02, with z along the axis of Vzz. These counts move charge from anions to cations, so they compare only between sites with like neighbours, and to about 0.03 electron. A positive imbalance makes Vzz more positive, but uneven p orbitals, which aren't counted, often outweigh it.", "The isomer shift is against a source in Pt, from the density at the nucleus by a straight line that is fitted to the measured shifts of 12 sites. It misses those by nearly a fifth of their range, so the shift isn't given as a value."]}, "run_times": {"this_property": ["r²SCAN single point with electric field gradients (16 atoms, 847 k-points): 1.8 min on 16 vCPUs (Intel Xeon).", "r²SCAN single point with electric field gradients on a coarser k-mesh as a check (16 atoms, 320 k-points): 3.3 min on 4 vCPUs (Intel Xeon).", "r²SCAN single point (16 atoms, 768 k-points): 2.1 min on 16 vCPUs (Intel Xeon).", "Together these used 75 vCPU-minutes."]}}